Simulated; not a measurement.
{"formula": "BaPd2Ga", "space_group": "Pmmn", "property": "relaxed structure and formation energy", "method": {"name": "r²SCAN", "program": "dft", "known_error": "On alloys and other crystals with few anions or none in our tests, it missed measured formation enthalpies by 0.05 eV per atom and volumes by 1.5% on average. Its competing phases and elements may have used any of our builds. Put on one zero, their energies agreed within 0.13 meV per atom in nine of ten, but about one magnetic run in fifty ended in another state."}, "notes": ["A learned potential took the relaxation's first steps, and DFT finished it. No distortion of lower symmetry was looked for, except any that an order of spins or orbitals brings, so the crystal may be unstable against one.", "The hull is built from a list of measured and predicted phases of these elements, in the same method. Most of those were relaxed by a learned potential and then loosely by DFT, which in a few left the potential's cell as it was.", "In our tests the cohesive energies of 22 transition metals missed by 0.4 eV per atom on average, and a compound carries its elements' errors in proportion.", "The states at the Fermi level are averaged over about 0.1 eV.", "The formation energy is relative to bcc Ba, fcc Pd (ferromagnetic in r²SCAN, unlike the real metal; the moments lower that metal by about 10 meV per Pd atom) and α-Ga.", "Our list of phases has no other structure of this formula, so none was compared."], "values": {"formation_energy_eV_per_atom": -0.733, "energy_above_hull_meV_per_atom": 0, "cohesive_energy_eV_per_atom": 4.0, "band_gap_eV": 0.0, "states_at_fermi_level_per_eV_per_atom": 0.33, "unenhanced_sommerfeld_coefficient_mJ_per_K2_per_mol_of_atoms": 0.77, "density_g_per_cm3": 7.37, "volume_Å3_per_atom": 23.65, "magnetic_order": "none", "dimensions_of_bonding": 3, "is_polar": false, "nearest_neighbours_Å": {"Pd–Ga": 2.58, "Ba–Pd": 3.28}, "neighbours": {"Ba": "8 Pd (2 at 3.28, 4 at 3.39 and 2 at 3.46 Å) and 6 Ga (2 at 3.68, 2 at 3.81 and 2 at 3.89 Å)", "Pd": "3 Ga (2 at 2.58 and 1 at 2.62 Å), 3 Pd (1 at 2.72 and 2 at 2.78 Å) and 4 Ba (1 at 3.28, 2 at 3.39 and 1 at 3.46 Å)", "Ga": "6 Pd (4 at 2.58 and 2 at 2.62 Å) and 6 Ba (2 at 3.68, 2 at 3.81 and 2 at 3.89 Å)"}, "lowest_mixture_of_other_formulas": [{"formula": "BaPd3Ga2", "space_group": "Imma", "share_of_atoms": 0.75, "formation_energy_eV_per_atom": -0.776, "structure_is_from": "our own calculations"}, {"formula": "BaPd", "space_group": "P6_3/mmc", "share_of_atoms": 0.25, "formation_energy_eV_per_atom": -0.589, "structure_is_from": "the Materials Project"}], "energy_above_that_mixture_meV_per_atom": -4}, "structure": {"origin_choice": 2, "cell": {"a": 4.373, "b": 7.009, "c": 6.172}, "sites": [["Ba", "2a", 0.25, 0.25, 0.1404], ["Pd", "4e", 0.25, 0.0556, 0.6244], ["Ga", "2b", 0.25, 0.75, 0.3807]], "relaxed_in": "r²SCAN", "before_relaxation": {"source": "a calculated one from the Alexandria database", "space_group": "Pmmn", "origin_choice": 2, "cell": {"a": 4.438, "b": 7.006, "c": 6.238}, "sites": [["Ba", "2a", 0.25, 0.25, 0.1392], ["Pd", "4e", 0.25, 0.0542, 0.626], ["Ga", "2b", 0.25, 0.75, 0.3788]]}}, "notes_on_the_results": {"notes": ["The relaxed crystal is itself among the listed phases, one from Alexandria.", "No lower state came from starting with parallel spins."]}, "run_times": {"relaxation_and_ground_state": ["The learned potential PET-MAD, first guess at the structure, which DFT may not use (8 atoms): 18 s on 4 vCPUs (AMD EPYC).", "r²SCAN single point, 5 runs (8 atoms): from 9 s (48 k-points, spin-polarised) to 18 s (480 k-points) on 4 vCPUs (AMD EPYC), summing to 59 s.", "r²SCAN relaxation, 2 runs (8 atoms): 8 s (210 k-points, 5 steps) and 17 s (480 k-points, 4 steps) on 16 vCPUs (Intel Xeon).", "r²SCAN single point with band energies (8 atoms, 240 k-points, bands at 222 k-points): 8 s on 16 vCPUs (AMD EPYC).", "Together these used 14 vCPU-minutes."]}}